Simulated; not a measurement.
{"formula": "CaPtSbO6", "space_group": "P-31c", "property": "plasma frequency and Fermi velocity", "method": {"name": "r²SCAN", "program": "The DFT code and BoltzTraP2 26.3.1", "known_error": "In our tests on 28 metals, its plasma frequencies missed the measured ones by 13% in the median and were mostly too high, most of all in the magnets Fe and FeSn, at 1.7 and 2.6 times the measured."}, "notes": ["BoltzTraP2 interpolated the bands from 126 irreducible k-points. The sums over the Fermi surface are at 300 K, without spin–orbit coupling. The plasma frequency is Drude's, unscreened. All electrons are taken to have one mean free path λ, which isn't calculated. Correlations that make electrons heavier are left out.", "These are the figures of the magnetic order that is given, and can change much with that order.", "The remaining notes are on the crystal's structure and ground state.", "Without a U, r²SCAN can turn an insulating oxide or halide with moments into a metal.", "r²SCAN can give a metal moments that are too large, or that the real one lacks, and can choose the wrong order."], "caution": "The crystal's structure or ground state is in some doubt; see the notes after the results.", "values": {"plasma_frequency_eV": 1.2, "rms_fermi_velocity_1e5_m_per_s": 1.2, "resistivity_times_mean_free_path_1e-16_ohm_m2": 43.6, "lowest_plasma_frequency_eV": 1.18, "highest_plasma_frequency_eV": 1.21, "resistivity_times_mean_free_path_along_best_axis_1e-16_ohm_m2": 42.9, "resistivity_times_mean_free_path_along_worst_axis_1e-16_ohm_m2": 44.0, "spin_polarisation_of_current_percent": -100}, "structure": {"cell": {"a": 5.244, "c": 9.932}, "sites": [["Ca", "2b", 0, 0, 0], ["Pt", "2c", "1/3", "2/3", 0.25], ["Sb", "2d", "2/3", "1/3", 0.25], ["O", "12i", 0.0025, 0.3634, 0.1423]], "relaxed_in": "r²SCAN", "starting_structure": "a calculated one from the Alexandria database"}, "ground_state": {"method": "r²SCAN", "program": "dft", "energy_above_hull_meV_per_atom": 59, "magnetic_order": "ferromagnetic"}, "notes_on_the_results": {"notes": ["The plasma frequency is 1.21 eV in the ab plane and 1.18 along c, with a root mean square of 1.20.", "The resistivity times λ is 44.0 × 10⁻¹⁶ Ω m² in the ab plane and 42.9 along c, with a harmonic mean of 43.6.", "The mean plasma frequency is 0.02 eV for the majority spin and 1.20 eV for the minority spin, which add in squares. In these sums the two spins have 0.00 and 0.50 states per eV and atom. With one relaxation time, the current's spin polarisation is 100%, in favour of the minority spin.", "The remaining notes are on the crystal's structure and ground state.", "The Pt ions lie on a symmetry axis and, by a rough count from the net moment, may have their d level partly filled. Uniform strains that split it led to no clearly lower state, but no run started from a Jahn–Teller distortion that alternates from ion to ion. So r²SCAN could have missed a gap that needs such a distortion, or an order of the orbitals or charges.", "Spin–orbit coupling takes the ground state's density of states at the Fermi level from 0.49 to 0.60 per eV per atom."]}, "run_times": {"this_property": ["r²SCAN single point with band energies, 3 runs (18 atoms, 600 k-points, spin-polarised): from 22 s (bands at 50 k-points) to 70 s (bands at 320 k-points) on 16 vCPUs (AMD EPYC), summing to 2.1 min.", "BoltzTraP2, band interpolation and Boltzmann transport, 2 runs (18 atoms, 10 bands): 3 s (50 irreducible k-points) and 3 s (126 irreducible k-points) on 4 vCPUs (Intel Xeon).", "Together these used 33 vCPU-minutes."]}}